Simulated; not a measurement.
{"property": "capture of carriers at a defect's level", "host": "wurtzite AlN", "formula": "AlN", "space_group": "P6_3mc", "defect": "B on a site of Al next to a vacancy of Al", "symbol": "B_Al–v_Al", "level": "(-1/-2)", "series": ["Capture at the levels of B_Al–v_Al in wurtzite AlN", "Capture at the (-1/-2) level of B_Al in wurtzite AlN, alone and with a neighbouring defect", "Capture at the (-1/-2) level of v_Al in wurtzite AlN, alone and with a neighbouring defect"], "method": "Every value is calculated by DFT, and not measured, in our plane-wave PAW DFT code. Each is under its method's name: the screened hybrid HSE06; DD-r²SCAN, which is r²SCAN with a share of 1/ε∞ = 0.236 of unscreened exact exchange; the middle-range hybrid HISS; or plain r²SCAN, whose gap is too narrow. The cell has 160 sites, on r²SCAN's lattice, with one mean-value k-point and smooth cutoffs centred on 480 eV (HSE06 and HISS) and 510 eV (DD-r²SCAN and r²SCAN). Each charge's start came from a search of many sites, shapes and spins in r²SCAN and HSE06, on an earlier build. HSE06 relaxed those starts. To find two states that a downhill path joins, one charge's structure is then given the other charge and relaxed. Each method relaxed both states at those spins, and followed each along the line through the minima, with closed shells kept unpolarised. Lower electronic states were searched for at both minima's structures, and not at the other points. The points take a looser SCF tolerance than the default, which moved a test's energy by under 0.2 meV. Where the carrier leaves its orbital on the defect, the difference of the two curves is extended as a straight line. Levels have Kumagai and Oba's correction (Phys. Rev. B 89, 195205), and count from that method's own band edges. The ions beyond the cell are added, as a second vibration that a point charge displaces, to the relaxation energies, Huang–Rhys factors, light, barriers and cross-sections. Cross-sections follow Alkauskas, Yan and Van de Walle (Phys. Rev. B 90, 075202), on each method's anharmonic curves. All take HSE06's electron–phonon coupling with the bands within 26 meV of the edge, uncorrected for the cell's charge, and a point charge's Sommerfeld factor at HSE06's harmonic mean mass. That analysis is by our own code. There is no spin–orbit coupling, dispersion term, vibrational entropy or narrowing of the gap by vibrations.", "lab_check": {"result": "This kind missed most of the marks that were set before it was compared with measurements. Only its levels passed. The figures are HSE06's, mostly for Si, Ge and GaN, and no gate oxide or silicon nitride was checked.", "levels": "Passed in HSE06 and DD-r²SCAN, and missed in the other two. 55 of 57 were found, and missed by 0.13 eV on average (10% of the gap), and by up to 0.67. DD-r²SCAN's missed by 0.13, HISS's by 0.18 and r²SCAN's by 0.28. Differences within a host missed by 0.14 eV, which is 90% of their mean size, though those over 0.2 eV had the right sign in 93% of pairs. The only three in oxides (Ga₂O₃ and ZnO) were all about 0.4 eV too shallow (34 to 71% of their depth). HSE06's gaps of GaN and AlN are 8% too narrow, and the other hybrids' 5 to 16% too wide. Oxides' gaps may be further off.", "relaxation_energies": "Missed. 20 were too large by 0.17 eV on average (53% of the measured mean), as an offset and not a factor, and the other hybrids' were larger still. In GaN about 0.07 eV of that comes from how the measured ones are defined. Changes within a host were good to 28%, and those over 0.1 eV had the right sign in 96% of pairs. Ten phonon energies were 37% too low, largely as they leave out the ions beyond the cell.", "light": "Missed. All 16 energies were too low, by 0.45 eV on average (17%; DD-r²SCAN's missed by 12% and HISS's by 11%) and by up to 1.3 in ZnO, though changes over 0.2 eV within a host all had the right sign. Ten widths in GaN were within 11% on average, but their order was unreliable.", "cross_sections": "Missed badly. 30 of 44 got a value. The 16 that release under three times their relaxation energy were off by a median factor of 10, and by up to 10⁵. The other 14 were off by a median factor of about 6,000, and by up to 10¹⁰ or more, nearly all too low, as were all 7 at attractive centres.", "barriers": "Missed. The cross-sections' own had a value for only 11, which missed by 0.02 eV on average, or as much as their size. Of the 16 classical barriers on the curves, 8 were under 0.1 eV, and the rest were 0.12 to 2.3 eV. So a high barrier or a small cross-section here doesn't show that the real capture is slow."}, "known_error": "A random sample, of 69 levels of 25 defects, was repeated in HSE06 in a cell about twice as large, at one k-point. In gaps over 2 eV the levels moved by 0.3% of the gap on average, the relaxation energies by 1.5% of their mean and the barriers by 5% of theirs. In narrower gaps those were 1.3%, 7% and 27%, the last mostly in a few cases. Cross-sections typically moved under twofold, but at worst by over 10⁵ (in Ge). By the later, fuller set of those repeats, about one in nine distances between the minima, and one in seven Huang–Rhys factors, moved by 10% or more. Searching 26 crossings in all coordinates changed their barriers by about 20% of their mean, and lowered 5 by over 0.1 eV. In a small cell, VASP's HSE06 repeated 172 sums of the two relaxation energies to 0.3% of their mean in the wider gaps, and to 0.5% in the narrower. In one more it ended in another electronic state, and was 55% higher. A barrier that rests on an extended curve is rough. Searching 61 defects again, with three times the random moves, found a lower state at 7 of their 183 stable charges (4%).", "definitions": "Q is the mass-weighted distance along the straight line from the higher charge's minimum (x = 0) to the lower's (x = 1). A charge's relaxation energy is its energy at the other's structure above its own minimum. Its phonon energy is from the cell's curvature along Q about that minimum, and its Huang–Rhys factor counts the phonons in its relaxation. A barrier on the curves is the least classical energy at which the two states meet, with the carrier at its band's edge. Tunnelling or a crossing off the line can make a real activation energy far lower, and a repulsive centre's field adds to it. Marcus's is (released − λ)²/4λ, for the mean relaxation energy λ, where the two are within twofold. A capture is inverted if it releases more than the final charge's relaxation energy. Light's energies are vertical ones, between the level and that band's edge. They're given where they lie in the gap and both charges keep the carrier on the defect, and don't show that it glows. A width is at half height, for a Gaussian. It takes one vibration along the line for all those in the cell, and so is narrower than they would give wherever soft and stiff ones both take part. A cross-section is for direct capture by many phonons alone, into one final structure, and is the coefficient over √(3kT/m), with the density-of-states mass. It leaves out capture through excited or hydrogen-like states, other vibrations, Auger capture and light, so a real one can be far larger. The carrier is taken to be in its band, though many oxides trap holes by themselves. A host's atom between the sites, with an empty site beside it, has sometimes just swung aside by about 1 Å, with its bonds whole. A small v is a vacancy.", "notes_with_values_in_HSE06_unless_they_name_another_method": ["Some of these results are doubtful; see the notes after them."], "band_gap_eV": {"HSE06": 5.59, "DD-r²SCAN": 6.65, "HISS": 6.62, "r²SCAN": 4.91}, "level_above_valence_band_eV": {"HSE06": 2.41, "DD-r²SCAN": 3.05, "HISS": 2.99, "r²SCAN": 2.03}, "distance_between_the_minima_u½Å": {"HSE06": 1.26, "DD-r²SCAN": 1.28, "HISS": 1.29, "r²SCAN": 1.08}, "longest_move_of_an_atom_Å": {"HSE06": 0.14, "DD-r²SCAN": 0.13, "HISS": 0.12, "r²SCAN": 0.12}, "part_of_each_relaxation_energy_from_ions_beyond_the_cell_eV": 0.2, "states": [{"charge": -1, "net_spin_μB": 2, "structure_in_HSE06": "One B lies on a 4-fold site of Al, with 4 N at 1.59 to 1.67 Å. A 4-fold site of Al is empty, 3.18 Å from the B.", "relaxation_energy_eV": {"HSE06": 0.67, "DD-r²SCAN": 0.8, "HISS": 0.88, "r²SCAN": 0.5}, "phonon_energy_meV": {"HSE06": 52, "DD-r²SCAN": 56, "HISS": 58, "r²SCAN": 50}, "Huang_Rhys_factor": {"HSE06": 11.0, "DD-r²SCAN": 12.0, "HISS": 13.0, "r²SCAN": 7.8}}, {"charge": -2, "net_spin_μB": 1, "structure_in_HSE06": "One B lies on a 4-fold site of Al, with 4 N at 1.59 to 1.68 Å. A 4-fold site of Al is empty, 3.18 Å from the B.", "relaxation_energy_eV": {"HSE06": 0.75, "DD-r²SCAN": 0.85, "HISS": 0.91, "r²SCAN": 0.54}, "phonon_energy_meV": {"HSE06": 56, "DD-r²SCAN": 60, "HISS": 62, "r²SCAN": 54}, "Huang_Rhys_factor": {"HSE06": 12.0, "DD-r²SCAN": 13.0, "HISS": 13.0, "r²SCAN": 8.1}}], "electron_capture": {"reaction": "B_Al–v_Al(-1) + e⁻ → B_Al–v_Al(-2)", "centre": "repulsive", "energy_released_eV": {"HSE06": 3.18, "DD-r²SCAN": 3.6, "HISS": 3.63, "r²SCAN": 2.87}, "barrier_rests_on_an_extended_curve_in": "HSE06, DD-r²SCAN, HISS and r²SCAN", "barrier_on_the_curves_eV": {"r²SCAN": "over 2.5"}, "Marcus's_barrier_eV": {"HSE06": 2.14, "DD-r²SCAN": 2.34, "HISS": 2.09, "r²SCAN": "over 2.5"}, "emitted_light_eV": {"HSE06": 2.43, "DD-r²SCAN": 2.75, "HISS": 2.72, "r²SCAN": 2.33}, "its_width_at_0_K_eV": {"HSE06": 0.5, "DD-r²SCAN": 0.57, "HISS": 0.6, "r²SCAN": 0.45}, "absorbed_light_that_frees_the_carrier_eV": {"HSE06": 3.85, "DD-r²SCAN": 4.4, "HISS": 4.5, "r²SCAN": 3.37}, "doubts_on_the_cross_section": "In HSE06 the capture releases over three times its relaxation energy, where one vibration gives far too little, and other routes usually take over. The coupling along the line is very weak, as it is where symmetry forbids it, so other vibrations, or a band just past the edge, may carry the capture.", "direct_multiphonon_cross_section_at_300_K_cm²": {"HSE06": "under 1e-24", "DD-r²SCAN": "under 1e-24", "HISS": "under 1e-24", "r²SCAN": "under 1e-24"}, "in_HSE06": {"coupling_eV_per_u½Å": 0.0021, "coupling_taken_at": "B_Al–v_Al(-2)", "Sommerfeld_factor_at_300_K": 0.0077}}, "hole_capture": {"reaction": "B_Al–v_Al(-2) + h⁺ → B_Al–v_Al(-1)", "centre": "attractive", "energy_released_eV": {"HSE06": 2.41, "DD-r²SCAN": 3.05, "HISS": 2.99, "r²SCAN": 2.03}, "barrier_rests_on_an_extended_curve_in": "HSE06, DD-r²SCAN, HISS and r²SCAN", "Marcus's_barrier_eV": {"HSE06": 1.01, "DD-r²SCAN": 1.5, "HISS": 1.23, "r²SCAN": 1.09}, "emitted_light_eV": {"HSE06": 1.74, "DD-r²SCAN": 2.25, "HISS": 2.11, "r²SCAN": 1.53}, "its_width_at_0_K_eV": {"HSE06": 0.45, "DD-r²SCAN": 0.52, "HISS": 0.57, "r²SCAN": 0.43}, "absorbed_light_that_frees_the_carrier_eV": {"HSE06": 3.16, "DD-r²SCAN": 3.9, "HISS": 3.9, "r²SCAN": 2.58}, "doubts_on_the_cross_section": "In HSE06 the capture releases over three times its relaxation energy, where one vibration gives far too little, and other routes usually take over. An attractive centre often captures much faster through its hydrogen-like states.", "direct_multiphonon_cross_section_at_300_K_cm²": {"HSE06": 5e-22, "DD-r²SCAN": 1.5e-24, "HISS": 1.7e-22, "r²SCAN": 2e-21}, "its_range_among_the_hybrids_in_decades": 2.5, "in_HSE06": {"coupling_eV_per_u½Å": 0.021, "coupling_taken_at": "B_Al–v_Al(-1)", "Sommerfeld_factor_at_300_K": 32.0, "coefficient_at_300_K_cm³_per_s": 4.6e-15, "cross_section_cm²": {"150 K": 4.8e-22, "450 K": 1.1e-21}, "its_activation_energy_near_300_K_eV": 0.03}}, "agreement_between_methods": {"the_level_lies": {"in the gap's lower half": "HSE06, DD-r²SCAN, HISS and r²SCAN"}, "the_lower_barrier_on_the_curves_is": {"the hole's": "HSE06, DD-r²SCAN, HISS and r²SCAN"}, "the_electron's_capture_is": {"inverted": "HSE06, DD-r²SCAN, HISS and r²SCAN"}, "the_hole's_capture_is": {"inverted": "HSE06, DD-r²SCAN, HISS and r²SCAN"}, "range_of_λ_among_the_hybrids_as_percent_of_its_mean": 22}, "atoms_in_HSE06": {"orbital_that_takes_the_carrier": "By Löwdin's projections at x = 0.5 and one k-point, which can make like atoms differ, it has 62% on N7 (mostly p), 8% on N5 (mostly p) and 6% on N6 (mostly p), and 2% on the half of the atoms that is furthest from the defect.", "bonds_and_near_distances_that_change_most_Å_from_-1_to_-2": ["N5–N6 3.388 → 3.501", "N6–N1 3.482 → 3.586", "Al2–N7 1.882 → 1.796", "N7–Al1 1.863 → 1.784", "Al3–N7 1.870 → 1.792", "N7–N6 3.420 → 3.483", "Al4–N9 1.963 → 2.017", "Al1–N4 1.921 → 1.967", "Al2–N8 1.868 → 1.905"], "shortest_distances_between_a_vacancy's_neighbours_Å": ["N–N 3.42 → 3.40 (3.11 in the perfect crystal)", "N–N 3.39 → 3.50 (3.07 in the perfect crystal)", "N–N 3.42 → 3.48 (3.07 in the perfect crystal)", "N–N 3.55 → 3.50 (3.11 in the perfect crystal)", "N–N 3.48 → 3.59 (3.07 in the perfect crystal)", "N–N 3.72 → 3.74 (3.11 in the perfect crystal)"], "columns": "atom | place at x = 0, in Å from the defect's middle | move to x = 1, in Å | moments at x = 0 and 1, in μB | Bader charges likewise", "nearest_atoms": ["B1 | 0.80 1.38 0.02 | 0.01 -0.01 -0.01 | 0.02 0.02 | 2.19 2.19", "N1 | -0.55 0.83 -0.60 | 0.00 0.00 0.00 | 0.71 0.72 | -1.72 -1.71", "N2 | 0.77 1.33 1.67 | 0.00 0.00 0.00 | 0.00 0.00 | -2.40 -2.40", "N3 | 0.78 2.94 -0.55 | 0.00 0.00 0.00 | 0.07 0.07 | -2.35 -2.35", "N4 | 2.13 0.55 -0.54 | 0.00 0.00 0.00 | 0.01 0.00 | -2.39 -2.39", "N5 | -2.48 -2.36 -0.66 | -0.03 0.00 0.00 | 0.05 0.01 | -2.38 -2.41", "N6 | -0.78 -1.37 2.09 | -0.02 0.01 0.13 | 0.07 0.01 | -2.37 -2.42", "N7 | 0.94 -2.39 -0.69 | -0.05 0.03 0.03 | 0.70 0.02 | -1.78 -2.41", "Al1 | 2.26 -1.28 0.02 | -0.05 -0.06 -0.04 | 0.03 0.00 | 2.48 2.48", "N8 | -0.80 -1.36 -3.08 | 0.01 -0.01 0.00 | 0.01 0.00 | -2.48 -2.48", "Al2 | 0.74 -2.27 -2.55 | 0.01 0.00 0.11 | 0.03 0.00 | 2.48 2.48", "Al3 | 0.73 -4.12 0.01 | 0.02 0.08 -0.04 | 0.03 0.00 | 2.48 2.48", "Al4 | -0.80 -1.37 4.85 | 0.00 0.00 -0.08 | 0.00 0.00 | 2.48 2.49", "N9 | -0.80 -1.37 6.81 | 0.00 0.00 -0.03 | 0.00 0.00 | -2.48 -2.48"]}, "curves_in_HSE06": {"columns": "x | Q in u½Å | the cell's energy in eV above its own minimum, of B_Al–v_Al(-1) | of B_Al–v_Al(-2). Brackets mark a point that the curve leaves out, as one charge's electrons are changing their state there or before it, and a dash one that wasn't obtained.", "points": ["-2.22 | -2.81 | 2.593 | –", "-1.62 | -2.05 | 1.396 | –", "-1.06 | -1.34 | 0.600 | –", "-0.52 | -0.66 | 0.144 | (0.986)", "0.00 | 0.00 | 0.000 | 0.552", "0.25 | 0.32 | 0.033 | 0.324", "0.50 | 0.63 | 0.129 | 0.148", "0.75 | 0.95 | 0.281 | 0.038", "1.00 | 1.26 | 0.472 | 0.000", "1.98 | 2.50 | – | 0.609", "2.47 | 3.12 | – | 1.411", "2.97 | 3.76 | – | 2.615"]}, "host_crystal": {"primitive_cell_Å": ["3.1071 0.0000 0.0000", "-1.5536 2.6908 0.0000", "0.0000 0.0000 4.9789"], "supercell_matrix": [[-4, 0, 0], [1, -2, 2], [2, 5, 0]], "nearest_image_Å": 12.4, "means_over_directions_in_r²SCAN": {"optical_permittivity": 4.24, "static_permittivity": 8.23, "mean_longitudinal_optical_phonon_meV": 113}, "masses_of_one_band_and_valley_in_HSE06": {"electron": {"density_of_states": 0.3, "harmonic_mean": 0.3}, "hole": {"density_of_states": 1.6, "harmonic_mean": 0.64}}}, "notes_on_the_results": {"notes_with_values_in_HSE06_unless_they_name_another_method": ["This B_Al–v_Al(-1) lies 0.04 eV above the lowest that was found at that charge. The level between the two charges' lowest states is at 2.42 eV from the valence band's edge.", "This B_Al–v_Al(-2) lies 0.03 eV above the lowest that was found at that charge. The level between the two charges' lowest states is at 2.42 eV from the valence band's edge.", "In r²SCAN the carrier moves to other atoms on the way to the conduction band, and the curves follow it. Its first orbital might give a lower barrier."]}, "run_times": ["HSE06 relaxation and search for lower electronic states in our DFT code, 3 runs (159 atoms): 24 to 29 s each on one H100.", "HSE06 in our DFT code: both charges' relaxations, the points of both curves, and the searches for lower electronic states (159 atoms): 144 s on one H100.", "HSE06 relaxation of the perfect supercell, and band edges in the primitive cell, in our DFT code (160 atoms): 16 s on one H200.", "HSE06 electron–phonon couplings with the band edges in our DFT code (159 atoms): 111 s on one H100.", "DD-r²SCAN in our DFT code: both charges' relaxations, the points of both curves, and the searches for lower electronic states (159 atoms): 162 s on one H100.", "DD-r²SCAN relaxation of the perfect supercell, and band edges in the primitive cell, in our DFT code (160 atoms): 17 s on one H200.", "HISS in our DFT code: both charges' relaxations, the points of both curves, and the searches for lower electronic states (159 atoms): 157 s on one H100.", "HISS relaxation of the perfect supercell, and band edges in the primitive cell, in our DFT code (160 atoms): 34 s on one H200.", "r²SCAN in our DFT code: both charges' relaxations, the points of both curves, and the searches for lower electronic states (159 atoms): 653 s on 32 vCPUs (AMD EPYC 9755).", "r²SCAN relaxation of the perfect supercell, and band edges in the primitive cell, in our DFT code (160 atoms): 12 s on one H200."]}